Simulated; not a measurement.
{"formula": "Nb2Ir2Au", "space_group": "P4/mbm", "property": "electric field gradients and quadrupole couplings", "method": {"name": "r²SCAN", "program": "dft", "known_error": "These runs use's own PAW data, which differ from the ground state's."}, "notes": ["The gradients are for atoms at rest. Vzz is the tensor's principal value of largest size. A coupling is the size of eQVzz/h, for the isotope's tabulated quadrupole moment Q (Stone, IAEA, INDC(NDS)-0833, 2021).", "Spin–orbit coupling is left out, which can move the gradients at and beside Ir and Au. In our tests it moved some heavy elements' by next to nothing, and Bi's in Bi₂Se₃ by over half."], "caution": "Some of these results are doubtful; see the notes after them.", "values": {"sites": {"Nb": {"Vzz_1e21_V_per_m2": 10.6, "asymmetry": 0.49, "isotope": "93Nb", "quadrupole_coupling_size_MHz": 82.1, "highest_NQR_line_MHz": 13.4}, "Ir": {"Vzz_1e21_V_per_m2": 1.58, "asymmetry": 0.19, "isotope": "191Ir", "quadrupole_coupling_size_MHz": 31.2, "highest_NQR_line_MHz": 15.7}, "Au": {"Vzz_1e21_V_per_m2": 12.9, "asymmetry": 0.0, "Vzz_axis": "along c (towards a neighbouring Au)", "isotope": "197Au", "quadrupole_coupling_size_MHz": 171, "highest_NQR_line_MHz": 85.3}}}, "structure": {"cell": {"a": 7.602, "c": 2.923}, "sites": [["Nb", "4g", 0.1643, 0.6643, 0], ["Ir", "4h", 0.3682, 0.8682, 0.5], ["Au", "2b", 0, 0, 0.5]], "relaxed_in": "r²SCAN", "starting_structure": "a calculated one from the Alexandria database"}, "ground_state": {"method": "r²SCAN", "program": "dft", "energy_above_hull_meV_per_atom": 44, "magnetic_order": "none"}, "notes_on_the_results": {"notes": ["By Löwdin's projections in the DFT code, Au's d orbitals hold 9.64 electrons, and dxy + dx²−y² − (dxz + dyz)/2 − dz² is −0.04, with z along the axis of Vzz. These counts move charge from anions to cations, so they compare only between sites with like neighbours, and to about 0.03 electron. A positive imbalance makes Vzz more positive, but uneven p orbitals, which aren't counted, often outweigh it.", "The gradient at Au is less sure than the known error says. Those of linear gold(I) were 11 to 38% too small, and those of square-planar gold(III) up to 1.9 mm/s off, most of all where the measured one is near zero.", "The gradient at Ir is less sure than the known error says.", "At Nb and Ir, a coarser mesh of k-points may change the gradient by up to a quarter, or by 0.04 × 10²¹ V/m² where it is small."]}, "run_times": {"this_property": ["r²SCAN single point with electric field gradients (10 atoms, 2,304 k-points): 2.0 min on 4 vCPUs (Intel Xeon).", "r²SCAN single point with electric field gradients on a coarser k-mesh as a check (10 atoms, 1,078 k-points): 50 s on 4 vCPUs (Intel Xeon).", "r²SCAN single point (10 atoms, 550 k-points): 42 s on 4 vCPUs (Intel Xeon).", "Together these used 14 vCPU-minutes."]}}